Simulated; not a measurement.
{"formula": "NiSO4·H2O", "space_group": "C2/c", "property": "the elastic constants, and the bulk, shear and Young's moduli", "method": {"name": "small strains, starting from the crystal as relaxed in vdW-DF2", "program": "VASP 6.6.1", "run_in": "vdW-DF2", "as_run": ["VASP strained the relaxed crystal, in vdW-DF2."], "by_quantity": ["bulk modulus: vdW-DF2, Hill's mean"], "in_general": "The cell is strained slightly along each independent direction, its atoms are relaxed, and the elastic constants are read from the stresses, in the ground state's own method and magnetic order. The moduli are Hill's means for a dense polycrystal at 0 K. They say how a perfect crystal gives at first, and nothing of when it yields or breaks. Our DFT code, VASP or ABINIT gives the forces and stresses, and our own scripts fit the constants to them. Outside our DFT code they also relax the atoms, and they correct VASP's stress for its cutoff."}, "notes": ["VASP strained the relaxed crystal, in vdW-DF2."], "values": {"bulk_modulus_in_GPa": 62, "shear_modulus_in_GPa": 30, "Young's_modulus_in_GPa": 78}, "structure": {"cell": {"a": 6.981, "b": 7.76, "c": 7.584, "beta": 116.87}, "sites": [["Ni", "4c", 0.25, 0.25, 0], ["H", "8f", 0.0842, 0.0414, 0.7041], ["S", "4e", 0, 0.4077, 0.25], ["O", "4e", 0, 0.8835, 0.25], ["O", "8f", 0.0147, 0.2975, 0.0944], ["O", "8f", 0.1988, 0.4787, 0.841]], "relaxed_in": "vdW-DF2", "starting_structure": "a measured one from the Crystallography Open Database"}, "notes_on_the_results": {"notes": ["Elastic constants in GPa (atoms relaxed under strains of about 1%, x along a and y in the plane of a and b): C₁₁ = 144, C₁₂ = 62.2, C₁₃ = 37.2, C₂₂ = 89.2, C₂₃ = 34.4, C₃₃ = 87.7, C₄₄ = 32.6, C₅₅ = 38.3, C₆₆ = 26.3, C₁₅ = −24.7, C₂₅ = −5.5, C₃₅ = −6.7, C₄₆ = 5.1.", "A polycrystal, by Hill's mean: bulk modulus 61.7 GPa, shear modulus 30.3 GPa, Young's modulus 78.1 GPa, Poisson's ratio 0.29."]}, "run_times": {"this_calculation": ["The learned potential PET-OMat, finite-difference Hessian to precondition DFT's relaxation, 9 runs (36 atoms): 11 to 15 s each on 4 vCPUs (Intel Xeon), summing to 1.8 min.", "VASP, vdW-DF2 relaxation in a fixed cell for the elastic constants, 9 runs (36 atoms, 56 k-points, spin-polarised): from 11 min (2 steps) to 80 min (5 steps) on 32 vCPUs, summing to 5.3 h.", "Together these used 169 vCPU-hours."]}}